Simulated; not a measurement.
{"property": "adsorption energy", "adsorbate": "COS", "adsorbate_name": "carbonyl sulfide", "adsorbate_formula": "COS", "surface": "bare Ru(0001)", "series": ["Adsorption of COS on the close-packed faces of bare metals, changing the metal", "Adsorption of COS on the metals, nitrides and oxides that meet in selective deposition, changing the surface", "Adsorption of COS on Ru(0001), changing how the surface is ended"], "definition": "The energy of the slab with one adsorbate, less those of the relaxed clean slab and the free adsorbate, so that a negative one means binding. It has no zero-point, thermal or spin–orbit term.", "method": "Plane-wave PAW DFT, with a dipole correction and Gaussian smearing of 0.2 eV, extrapolated to none. r²SCAN+rVV10 relaxed the slabs at a cutoff of 570 eV with a shifted 2×2 mesh, and their energies are single points with a shifted 3×3 mesh. rev-vdW-DF2 and vdW-DF2 each relaxed the lowest structure and its references again, with no search of its own (so a looser form may be lower in it) and with the slab scaled to its own lattice, at 510 eV (570 for vdW-DF2). The free adsorbate is in a box, at Γ with 0.01 eV of smearing. The DFT code's cutoffs are the middle of a smooth edge, and its single points have its search for lower electronic states. The slab's runs have no spin.", "slab": "The slab was cut from the bulk crystal, with 4 atomic layers. The lowest 2 are held at the bulk's places. Its cell has 64 Ru, and one adsorbate on one side, which is 0.99 per nm².", "search": "The learned potential PET-MAD with D3 and another learned potential proposed poses from 208 starts and 24 further moves. DFT took a few steps in 13 trials, and went on to relax 4. The search was for the whole molecule, and didn't look for its reactions, whose products may lie much lower. Starts were put in contact, so a barrier may lie between the gas and a structure here.", "known_errors": "Against 16 measured energies of NH₃ and small organic molecules on Cu, Ag, Au and Pt, r²SCAN+rVV10 failed our check. It missed them by 0.22 eV on average (31% of their mean), always binding too strongly, and changes between like cases by 0.22 eV (42%). The other methods' errors in the energies were 11% in rev-vdW-DF2, 34% in vdW-DF2 and 55% in RPBE (4 cases). Against the RPA on its own structures, on Cu, Ru, Mo and TiN, r²SCAN+rVV10 bound molecules more strongly by 0.42 eV on average (44%, in 38 cases), and atoms and radicals by 0.45 eV (12%, in 17). rev-vdW-DF2 did so by 21% and 13%. In 70 random cases, two searches that were at least as thorough as this one differed by over 0.05 eV in five (by up to 1.2 eV, or about 50%), and in a sixth only one of them found a minimum with the molecule whole. So a lower structure is missed in a few per cent or more. In 25 cases, 1.3 to 2 times the area moved the energy by 0.02 eV on average (1%), and 0.19 at most. On ten metallic faces two more held layers moved CO's and O's energies by 0.06 eV on average (2%), and by 0.13 at most.", "adsorption_energy_eV": {"r²SCAN+rVV10": -0.78, "rev-vdW-DF2": -0.66, "vdW-DF2": -0.34}, "agreement": "The 3 functionals agree on the sign. They span 0.44 eV, or 56% of r²SCAN+rVV10's value.", "lower_product_from_another_start": {"about": "So in r²SCAN+rVV10 the whole adsorbate is at best metastable. The barrier to this wasn't calculated and may be high, and other products may lie lower.", "binding": "It is split into CO (bonded to the surface's Ru) and S (bonded to the surface's Ru). Within the adsorbate 1 S–C bond opened.", "energy_from_the_same_zero_eV": {"r²SCAN+rVV10": -4.41, "rev-vdW-DF2": -4.07, "vdW-DF2": -3.3}}, "log10_of_the_desorption_rate_per_s": {"about": "Only an estimate, which takes the binding energy for the barrier. Its prefactor of 1e16 per second is assumed, and could be off by two or three powers of ten. Each 0.1 eV of error in the energy is about another, and r²SCAN+rVV10 mostly binds too strongly, so the true rate is probably higher, and may lie outside the range. A reaction may come first.", "150 °C": {"r²SCAN+rVV10": 7, "range_over_the_functionals": [7, 12]}, "300 °C": {"r²SCAN+rVV10": 9, "range_over_the_functionals": [9, 13]}}, "in_r²SCAN+rVV10": {"geometry": {"about": "A bond here is a distance within 0.4 Å of the sum of two covalent radii, or 0.3 Å with H.", "binding": "Its S is bonded to 1 Ru of the surface.", "bonds_to_the_surface": {"adsorbate S (which had bonds to 1 C) to surface Ru": {"ang": [2.41], "bond_index_ICOBI": [0.35]}}, "height_of_its_lowest_S_over_the_outermost_Ru_ang": 2.45, "its_most_changed_bonds_free_and_adsorbed_ang": {"S–C": [[1.557, 1.593]], "C–O": [[1.158, 1.154]]}, "largest_move_in_the_slab_but_for_H_ang": {"Ru": 0.06}, "shortest_distance_to_its_periodic_images_ang": 8.27}, "parts_of_the_energy_eV": {"straining_the_slab": 0.06, "straining_the_adsorbate": 0.03, "joining_the_two_in_those_shapes": -0.87}, "rVV10's_term_within_the_whole_eV": -0.29, "bader_charges_e": {"net_on_the_adsorbate's_atoms": -0.02, "at_its_closest_bonds_before_and_after": {"adsorbate S (which had bonds to 1 C)": [0.56, 0.45], "surface Ru": [-0.06, 0.0]}}, "dipole_of_the_free_adsorbate_debye": 0.8, "work_function_clean_and_covered_eV": [5.15, 4.74], "d_band_centre_of_the_clean_site_from_the_fermi_level_eV": {"Ru": -1.59}, "vibrations": {"about": "Harmonic and unscaled. The slab is fixed but for atoms bonded to the adsorbate (unless 6.5 or more times as heavy as their partner), so some modes are partly the slab's. The zero-point change is with all of it fixed. The adsorbed list has only modes with over 12% of their kinetic energy on the adsorbate. Modes against the surface are rough, and those under 100 cm⁻¹ aren't listed.", "free_per_cm": [2116, 891, 528, 527], "adsorbed_per_cm": [2058, 785, 434, 410, 223, 136], "change_of_zero_point_energy_on_adsorption_eV": 0.0}, "structure": {"about": "In Å, from the slab's nearest atom, with z along the outward normal.", "cell_ang": [[10.788, 0.0, 0.0], [-5.394, 9.343, 0.0], [0.0, 0.0, 23.0]], "adsorbate": ["O -2.26 -0.08 3.35", "C -1.19 -0.03 2.92", "S 0.31 0.04 2.39"], "nearest_atoms_of_the_slab": ["Ru 0.00 0.00 0.00", "Ru -2.73 0.01 -0.07", "Ru 2.73 0.01 -0.07", "Ru 1.37 2.36 -0.07", "Ru 1.36 -2.35 -0.07", "Ru -1.37 2.36 -0.07", "Ru -1.36 -2.36 -0.07", "Ru -4.04 -2.33 -0.06", "Ru -4.04 2.34 -0.07", "Ru -5.40 0.00 -0.07"]}}, "as_the_other_functionals_relaxed_it": {"rev-vdW-DF2": {"lattice_longer_by_percent": 0.5, "bond_from_its_S_to_Ru_ang": 2.41}, "vdW-DF2": {"lattice_longer_by_percent": 3.6, "bond_from_its_S_to_Ru_ang": 2.65}}, "orbital_levels_from_the_vacuum_eV": {"about": "An empty level within 1.2 eV of the vacuum is left out.", "r²SCAN+rVV10": {"free_adsorbate": {"highest_filled": -7.72, "lowest_empty": -1.66}}}, "runs_below": "They are those on the slab with its adsorbate, and any that ran out of memory. The references' had like inputs, and are left out with their warnings. The first steps were stopped after six on purpose, which the DFT code can call a failure.", "run_times": ["relaxations with a learned potential, and not DFT (67 atoms): 27 s on one shared H100.", "search for poses with the learned potential PET-MAD-S 1.6.0 and D3 (67 atoms): 579 s on 16 vCPUs (Intel Xeon).", "r²SCAN+rVV10 first steps from several poses in the DFT code, 4 runs (67 atoms): 233 to 1,000 s each on 8 vCPUs (AMD EPYC, Intel Xeon).", "r²SCAN+rVV10 relaxation, 2 runs (67 atoms): 280 to 308 s each on 8 vCPUs (AMD EPYC).", "r²SCAN+rVV10 forces at displaced structures, for vibrations, in the DFT code (67 atoms): 1,219 s on 8 vCPUs (AMD EPYC).", "r²SCAN+rVV10 single point, 2 runs (67 atoms): 440 to 492 s each on 8 vCPUs (AMD EPYC, Intel Xeon).", "rev-vdW-DF2 relaxation, 2 runs (67 atoms): 114 to 260 s each on 8 vCPUs (AMD EPYC).", "rev-vdW-DF2 single point, 2 runs (67 atoms): 109 to 163 s each on 8 vCPUs (AMD EPYC).", "vdW-DF2 relaxation, 2 runs (67 atoms): 128 to 226 s each on 8 vCPUs (AMD EPYC).", "vdW-DF2 single point, 2 runs (67 atoms): 92 to 208 s each on 8 vCPUs (AMD EPYC, Intel Xeon)."]}